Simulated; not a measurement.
{"formula": "Pt3GaO8", "space_group": "R-3m", "property": "electric field gradients and quadrupole couplings", "method": {"name": "r²SCAN+rVV10", "program": "dft", "known_error": "In our tests on 74 crystals, none a known magnet or with a U, 83 quadrupole couplings lay typically 10% from the measured ones, but small ones can be far off, and in four salts with nearly degenerate d orbitals Fe's Mössbauer splittings were mostly 1.6 to 3 times too large."}, "notes": ["The gradients are for atoms at rest. Vzz is the tensor's principal value of largest size. A coupling is the size of eQVzz/h, for the isotope's tabulated quadrupole moment Q (Stone, IAEA, INDC(NDS)-0833, 2021). A site's number counts its element's sites in the structure's order.", "Spin–orbit coupling is left out, which can move the gradients at and beside Pt. In our tests it moved some heavy elements' by next to nothing, and Bi's in Bi₂Se₃ by over half.", "The gradients are those of the magnetic state, whose order, uneven filling of the orbitals or slight distortion can give a site a gradient or an asymmetry that the structure's symmetry forbids. Where it makes a site's atoms differ, the largest is given. An NQR line leaves out the hyperfine field of that order, which would split it.", "The remaining notes are on the crystal's structure and ground state.", "Without a U, r²SCAN+rVV10 can turn an insulating oxide or halide with moments into a metal.", "r²SCAN+rVV10 can give a metal moments that are too large, or that the real one lacks, and can choose the wrong order."], "caution": "Some of these results are doubtful; see the notes after them.", "structure": {"cell": {"a": 6.154, "c": 12.693}, "sites": [["Pt", "9d", 0.5, 0, 0.5], ["Ga", "3b", 0, 0, 0.5], ["O", "6c", 0, 0, 0.2421], ["O", "18h", 0.166, 0.834, 0.0934]], "relaxed_in": "r²SCAN+rVV10", "starting_structure": "a calculated one from the Alexandria database"}, "values": {"sites": {"Pt": {"Vzz_1e21_V_per_m2": null}, "Ga": {"Vzz_1e21_V_per_m2": 6.79, "asymmetry": 0.0, "Vzz_axis": "along c", "isotope": "69Ga", "quadrupole_coupling_size_MHz": 28.1, "highest_NQR_line_MHz": 14.0}, "O1": {"Vzz_1e21_V_per_m2": -7.15, "asymmetry": 0.0, "isotope": "17O", "quadrupole_coupling_size_MHz": 4.43, "highest_NQR_line_MHz": 1.33}, "O2": {"Vzz_1e21_V_per_m2": -9.03, "asymmetry": 0.55, "isotope": "17O", "quadrupole_coupling_size_MHz": 5.59, "highest_NQR_line_MHz": 1.59}}}, "ground_state": {"method": "r²SCAN+rVV10", "program": "dft", "energy_above_hull_meV_per_atom": 134, "magnetic_order": "ferromagnetic", "kind_of_order_is_decided_in_this_method": false}, "notes_on_the_results": {"notes": ["In 10²¹ V/m², Vzz comes out as +11.7 (asymmetry 0.11) at Pt. That isn't given as a value, since it's what is left of large parts that cancel, on which our codes have disagreed.", "By Löwdin's projections, Ga's p orbital along the axis of Vzz holds 0.38 electrons, and the two across it 0.45 each on average. These counts move charge from anions to cations, so they compare only between sites with like neighbours, and to about 0.03 electron. In our tests an imbalance of under 0.2 electron followed the gradient poorly.", "At O1 and O2, a coarser mesh of k-points may change the gradient by up to a quarter, or by 0.04 × 10²¹ V/m² where it is small.", "The remaining notes are on the crystal's structure and ground state.", "The crystal's relaxation began in space group C2/m with 12 atoms in the primitive cell, and ended within 0.03 Å of the higher symmetry of space group R-3m.", "The ground state's Fermi level lies about 0.2 eV below a gap of about 2.0 eV, with 1 hole between them for every 12 atoms."]}, "run_times": {"this_property": ["r²SCAN+rVV10 single point with electric field gradients, 2 runs (12 atoms, spin-polarised): 44 s (648 k-points) and 75 s (1,440 k-points) on 16 vCPUs (AMD EPYC).", "r²SCAN+rVV10 single point (12 atoms, 648 k-points, spin-polarised): 48 s on 16 vCPUs (AMD EPYC).", "Together these used 45 vCPU-minutes."]}}